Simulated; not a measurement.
{"material": "amorphous Y₅₀Ta₃₄Al₁₆ oxide", "family": "amorphous high-κ oxides", "design": {"base": "Y", "second": "Ta", "second_percent": 34, "third": "Al", "third_percent": 16, "fourth": null, "fourth_percent": 0, "nitrogen": 0}, "nominal_atomic_percent": {"Al": 5.63, "O": 64.79, "Ta": 11.97, "Y": 17.61}, "method": "One cell of this glass, which learned potentials quenched from the melt and DFT then relaxed. One cell's values scatter about the glass's. Springs kept the hot anions from pairing. So fast a quench leaves more disorder than a real glass has, and the composition may really crystallise or unmix. VASP then calculated the cells in r²SCAN+rVV10 at one k-point, without spin. A cell counts as relaxed if no force is over 0.15 eV/Å. A learned potential proposes how the ions follow a strain or a field, and directions in which it slides are pinned. That can leave one cell's modulus a fifth too high. The moduli are Voigt's averages, an upper bound. Neighbours are counted within 1.32 times the cation's usual distance to its three nearest anions, and their means are over the cations. The mean bond length averages each kind of bond's median. The formation energy is from the elements' crystals and molecules, whose runs had their own cutoff and k-meshes, with no correction. The electrons' responses are plain r²SCAN's. The spectrum is of independent electrons on a finer mesh, with the empty bands raised by HSE06's shift. Tauc's line is fitted where α is 30,000 to 200,000 per cm, and no gap is given where it ends well below the cells' lowest transitions. The index is at 633 nm, from ε∞ in a finite field, with that spectrum's dispersion.", "check_against_measurements": {"summary": "Against measurements on dense films and bulk glasses of oxides and oxynitrides, this method's mean error, and its root-mean-square error in a change, were: density 1% low and 5% (45 cases); Young's modulus 18% low and 21% (29 cases); index 1% high and 3% (34 cases); dielectric constant κ 3% low and 37% (76 cases); Tauc gap 13% low and 23% (31 cases, and 1 with no value). Over amorphous materials of all sorts, they were 1% high and 2% for 50 bond lengths, and 1% high and 13% for 53 coordination numbers. No formation energy or thermal conductivity was compared.", "properties": {"density": {"bar": "met", "least_change_taken_as_resolved": "12%"}, "Young's modulus": {"bar": "missed, with an error in a change of 21% (23% among films), against a bar of 11% and 64% for predicting no change", "least_change_taken_as_resolved": "26%"}, "refractive index": {"bar": "missed, with an error in a change of 4.1% among films, against a bar of 3.5% and 19% for predicting no change", "least_change_taken_as_resolved": "7%"}, "dielectric constant κ": {"bar": "missed, with an error in a change of 37% (45% among films), against a bar of 15% and 90% for predicting no change", "least_change_taken_as_resolved": "57%"}, "Tauc gap": {"bar": "missed, with an error in a change of 23%, against a bar of 9% and 39% for predicting no change", "least_change_taken_as_resolved": "26%"}, "mean bond length": {"bar": "missed, with an error in a change of 2.7% among films, against a bar of 2% and 22% for predicting no change", "least_change_taken_as_resolved": "4%"}, "mean coordination number": {"bar": "missed, with an error in a change of 13% (15% among films), against a bar of 10% and 69% for predicting no change", "least_change_taken_as_resolved": "17%"}}}, "atoms_in_the_cell": {"Al": 6, "O": 66, "Ta": 12, "Y": 18}, "density_g_per_cm3": 5.95, "youngs_modulus_gpa": 108.935, "mean_coordination": 5.889, "mean_bond_length_angstrom": 2.143, "formation_energy_ev_per_atom": -3.482, "static_dielectric_constant": 15.554, "refractive_index": 1.954, "tauc_gap_ev": 5.392, "bulk_modulus_gpa": 88.566, "shear_modulus_gpa": 42.06, "electronic_dielectric_constant": 3.705, "hse06_gap_between_levels_at_gamma_ev": 5.282, "failures": [], "structure_from_the_learned_potential": {"cubic_cell_side_angstrom": 11.19, "positions_angstrom": {"Al": [[4.505, 5.211, 7.95], [3.377, 4.178, 5.688], [4.558, 8.641, 3.476], [6.257, 8.231, 8.208], [2.227, 3.816, 1.6], [0.765, 5.721, 5.211]], "O": [[3.994, 9.891, 4.543], [8.636, 0.997, 1.8], [8.417, 5.456, 6.038], [5.206, 9.571, 7.946], [1.28, 9.402, 4.889], [4.776, 4.514, 9.67], [3.653, 1.268, 5.186], [7.138, 2.228, 8.615], [2.724, 0.81, 10.393], [2.647, 0.449, 2.991], [0.067, 10.545, 10.882], [6.668, 4.385, 0.933], [6.526, 1.664, 0.12], [5.57, 6.632, 8.24], [6.836, 4.701, 4.162], [8.443, 6.436, 3.247], [10.907, 11.109, 2.153], [2.777, 5.451, 1.918], [4.996, 9.977, 10.642], [3.882, 3.375, 7.292], [8.786, 3.464, 2.658], [3.36, 2.491, 1.638], [9.866, 2.054, 8.207], [0.214, 1.964, 10.611], [0.667, 2.988, 1.932], [11.161, 7.849, 2.58], [1.875, 6.496, 4.177], [7.472, 8.07, 6.884], [7.524, 7.195, 0.959], [8.906, 9.324, 2.471], [10.148, 5.886, 0.955], [6.935, 8.231, 9.822], [3.094, 8.402, 2.511], [1.983, 8.801, 8.987], [10.417, 8.511, 8.472], [8.422, 5.607, 8.956], [5.705, 9.212, 2.236], [9.674, 8.617, 0.26], [9.543, 2.971, 5.194], [0.22, 5.836, 9.553], [0.681, 0.959, 4.898], [5.076, 7.028, 0.361], [7.797, 10.779, 7.568], [8.971, 11.074, 4.643], [3.856, 3.608, 4.099], [6.222, 1.554, 5.971], [1.687, 7.249, 0.446], [9.85, 8.826, 5.853], [2.084, 4.085, 11.022], [5.356, 7.188, 4.008], [2.819, 5.714, 8.531], [6.674, 9.848, 4.975], [10.547, 4.505, 7.297], [7.458, 10.163, 0.56], [8.989, 0.173, 10.234], [8.916, 3.25, 10.889], [0.443, 0.125, 7.983], [2.723, 10.646, 6.765], [4.202, 5.615, 6.194], [5.754, 1.32, 3.03], [1.359, 3.28, 8.4], [6.293, 4.301, 7.217], [4.751, 1.084, 8.449], [10.571, 5.325, 4.269], [1.609, 4.278, 5.902], [0.61, 6.688, 6.729]], "Ta": [[9.511, 10.47, 0.782], [9.313, 7.288, 1.77], [2.305, 10.998, 4.892], [8.814, 4.607, 4.331], [6.087, 8.771, 0.338], [7.708, 2.778, 0.977], [1.038, 5.148, 8.037], [4.043, 1.88, 3.347], [1.817, 7.121, 2.416], [5.703, 2.479, 7.427], [10.617, 0.805, 9.392], [8.229, 9.881, 6.056]], "Y": [[1.534, 0.864, 0.985], [8.503, 3.816, 7.77], [0.181, 2.398, 6.606], [0.315, 8.241, 10.272], [3.19, 2.746, 9.539], [6.299, 5.969, 2.461], [10.587, 9.635, 3.884], [10.188, 1.832, 3.304], [6.772, 0.245, 9.679], [3.399, 10.396, 9.068], [6.702, 5.82, 10.213], [10.935, 4.132, 11.081], [6.257, 6.187, 5.78], [7.156, 10.795, 2.953], [5.07, 10.841, 6.194], [9.455, 6.915, 7.471], [0.84, 9.112, 7.144], [3.242, 6.013, 10.771]]}}, "structure_relaxed_by_dft": {"cubic_cell_side_angstrom": 11.167, "positions_angstrom": {"Al": [[4.509, 5.193, 7.935], [3.363, 4.174, 5.673], [4.547, 8.634, 3.469], [6.251, 8.215, 8.195], [2.225, 3.812, 1.6], [0.772, 5.706, 5.186]], "O": [[3.995, 9.877, 4.541], [8.628, 0.99, 1.781], [8.397, 5.429, 6.034], [5.19, 9.542, 7.925], [1.296, 9.367, 4.878], [4.778, 4.492, 9.653], [3.654, 1.273, 5.17], [7.119, 2.225, 8.616], [2.703, 0.805, 10.357], [2.66, 0.452, 2.982], [0.07, 10.515, 10.838], [6.647, 4.38, 0.937], [6.501, 1.653, 0.128], [5.555, 6.623, 8.238], [6.806, 4.696, 4.152], [8.417, 6.42, 3.262], [10.892, 11.078, 2.134], [2.78, 5.445, 1.905], [4.972, 9.951, 10.62], [3.866, 3.368, 7.272], [8.747, 3.445, 2.653], [3.362, 2.489, 1.608], [9.84, 2.042, 8.202], [0.208, 1.959, 10.601], [0.668, 2.985, 1.941], [11.136, 7.831, 2.597], [1.908, 6.471, 4.175], [7.455, 8.056, 6.866], [7.502, 7.19, 0.969], [8.89, 9.302, 2.48], [10.13, 5.867, 0.97], [6.928, 8.224, 9.805], [3.084, 8.407, 2.508], [1.988, 8.75, 8.969], [10.388, 8.508, 8.437], [8.41, 5.61, 8.94], [5.689, 9.205, 2.235], [9.666, 8.591, 0.273], [9.541, 2.964, 5.176], [0.24, 5.84, 9.545], [0.664, 0.936, 4.866], [5.057, 7.011, 0.367], [7.775, 10.761, 7.56], [8.959, 11.072, 4.632], [3.809, 3.612, 4.073], [6.229, 1.565, 5.958], [1.682, 7.255, 0.456], [9.827, 8.797, 5.822], [2.072, 4.079, 10.999], [5.339, 7.184, 4.006], [2.825, 5.69, 8.507], [6.664, 9.83, 4.958], [10.516, 4.495, 7.303], [7.449, 10.138, 0.565], [8.971, 0.166, 10.206], [8.877, 3.255, 10.844], [0.444, 0.121, 7.933], [2.726, 10.628, 6.756], [4.192, 5.606, 6.18], [5.77, 1.348, 3.013], [1.347, 3.259, 8.384], [6.27, 4.31, 7.223], [4.743, 1.07, 8.42], [10.552, 5.324, 4.25], [1.595, 4.266, 5.899], [0.612, 6.667, 6.707]], "Ta": [[9.493, 10.445, 0.773], [9.292, 7.278, 1.787], [2.307, 10.975, 4.882], [8.787, 4.599, 4.319], [6.071, 8.746, 0.341], [7.686, 2.773, 0.978], [1.041, 5.132, 8.017], [4.044, 1.884, 3.326], [1.818, 7.109, 2.417], [5.689, 2.479, 7.417], [10.613, 0.781, 9.374], [8.219, 9.868, 6.039]], "Y": [[1.535, 0.865, 0.981], [8.486, 3.802, 7.78], [0.164, 2.372, 6.596], [0.298, 8.194, 10.238], [3.181, 2.743, 9.527], [6.255, 5.962, 2.454], [10.578, 9.635, 3.882], [10.171, 1.819, 3.3], [6.754, 0.241, 9.66], [3.388, 10.367, 9.05], [6.692, 5.799, 10.198], [10.903, 4.123, 11.051], [6.242, 6.185, 5.77], [7.145, 10.778, 2.937], [5.067, 10.828, 6.192], [9.433, 6.896, 7.435], [0.86, 9.073, 7.125], [3.219, 6.016, 10.733]]}}, "run_times": ["melt and quench on the learned potential PET-MAD-S 1.6 (with VASP's single points, to correct its pressure), 6 runs (97 to 102 atoms): 6,660 to 12,443 s each on 4 vCPUs (AMD EPYC).", "r²SCAN+rVV10 relaxation in VASP, 6 runs (97 to 102 atoms): 446 to 1,040 s each on 16 vCPUs (AMD EPYC, Intel Xeon).", "r²SCAN response to a field in VASP, 4 runs (97 to 102 atoms): 1,659 to 3,430 s each on 16 vCPUs (AMD EPYC).", "r²SCAN+rVV10 force constants in VASP, 4 runs (97 to 102 atoms): 491 to 987 s each on 16 vCPUs (AMD EPYC).", "r²SCAN+rVV10 elastic constants in VASP, 6 runs (97 to 102 atoms): 1,008 to 1,594 s each on 16 vCPUs (AMD EPYC, Intel Xeon).", "HSE06 levels in VASP, 4 runs (97 to 102 atoms): 348 to 423 s each on 16 vCPUs (AMD EPYC).", "r²SCAN optical spectrum in VASP, 4 runs (97 to 102 atoms): 720 to 1,250 s each on 16 vCPUs (AMD EPYC)."]}